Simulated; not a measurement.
{"formula": "CrPd9Sn2", "space_group": "P4/mmm", "property": "Bader charges", "method": {"name": "r²SCAN, with Bader's analysis of the density", "program": "our DFT code", "known_error": "In our tests on over 100 crystals, our DFT code's and VASP's mean charges of an element differed by 0.01 e in the median, and by about 0.3 e at most, in perchlorates, where our DFT code's match a calculation with all the electrons."}, "notes": ["A Bader charge is not an oxidation state: in a salt it's usually smaller, and in an alloy it also counts how the atoms share the space.", "Our own script averages the atoms' charges, and gives any maximum of the density on a bond between two like atoms of a non-metal or metalloid to those atoms.", "Electrons between the atoms, as in an electride, count as an atom's unless the density has a maximum there.", "The values leave out spin–orbit coupling.", "The remaining notes are on the crystal's structure and ground state.", "r²SCAN puts the magnetic metals Cr, Fe and Co too low in energy beside many of their compounds, so one that has been made can seem unstable, most of all where that element is among its competing phases.", "r²SCAN can give a metal moments that are too large, or that the real one lacks, and can choose the wrong order."], "values": {"mean_charges_e": {"Cr": 1.02, "Pd": -0.31, "Sn": 0.88}, "mean_basin_volumes_Å3": {"Cr": 11.0, "Pd": 16.2, "Sn": 15.4}}, "structure": {"cell": {"a": 3.982, "c": 11.818}, "sites": [["Cr", "1a", 0, 0, 0], ["Pd", "1c", 0.5, 0.5, 0], ["Pd", "2e", 0, 0.5, 0.5], ["Pd", "2h", 0.5, 0.5, 0.3307], ["Pd", "4i", 0, 0.5, 0.1614], ["Sn", "2g", 0, 0, 0.3296]], "relaxed_in": "r²SCAN", "starting_structure": "a calculated one from the Alexandria database"}, "ground_state": {"method": "r²SCAN", "program": "our DFT code", "energy_above_hull_meV_per_atom": 20, "magnetic_order": "antiferromagnetic"}, "run_times": {"this_property": ["Our DFT code, r²SCAN single point with Bader charges (24 atoms, 294 k-points, spin-polarised): 80 s on 16 vCPUs (AMD EPYC)."]}}